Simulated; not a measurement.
{"formula": "ScTaO4", "space_group": "Pnc2", "property": "point defect", "of": {"defect": "F on O's site", "site": ["O", "4c", 0.1862, 0.212, 0.2857]}, "method": {"name": "HSE06 supercell at one k-point, with the atoms held where r²SCAN left them after a search in PBEsol, and corrected for its size", "program": "VASP 6.6.1, with our DFT code for the band gap and the permittivities, and pydefect 0.10.1 for the correction"}, "notes": ["Charges from +1 to −1 were calculated, in a supercell of 96 atoms whose images lie 11.1 Å apart. There, at one mean-value k-point, away from Γ, VASP relaxed eleven defect structures with PBEsol, and then, with r²SCAN, the best at each charge that the defect held. A relaxation stops, often at its first step in the second functional, once it is predicted to gain under 4 meV more in the first or 8 meV in the second, and that gain is counted. One that runs out of steps may have up to 50 meV left. The size correction (after Kumagai and Oba) uses a static permittivity of 21 to 27 by axis. Of two sites it is on the one that is lowest at a charge of +1, by 0.47 eV in PBEsol. Its other charges were started only there, and on another site its levels may differ.", "Only the nearest neighbours are listed, so longer bonds may be left out.", "In such a compound of Ta, HSE06's gap may be too wide as well as too narrow, and the levels' depths err with it.", "The remaining notes are on the crystal's structure and ground state.", "In a wide-gap oxide of Ti, V, Nb, Ta, Mo or W, the gap in r²SCAN is typically 0 to 15% below the measured edge of absorption, by our tests."], "caution": "Some of these results are doubtful; see the notes after them.", "structure": {"cell": {"a": 5.141, "b": 4.781, "c": 5.686}, "sites": [["Sc", "2a", 0, 0, 0], ["Ta", "2b", 0.5, 0, 0.354], ["O", "4c", 0.1862, 0.212, 0.2857], ["O", "4c", 0.342, 0.738, 0.5638]], "relaxed_in": "r²SCAN", "starting_structure": "a calculated one from the Alexandria database"}, "values": {"host_band_gap_eV": 5.24, "stable_charges": [1, 0], "further_charges_may_be_stable": true, "transition_levels": [{"charges": "+1/0", "above_valence_band_eV": 4.94, "below_conduction_band_eV": 0.31}]}, "ground_state": {"method": "r²SCAN", "program": "our DFT code", "energy_above_hull_meV_per_atom": 17, "magnetic_order": "none"}, "notes_on_the_results": {"notes": ["VASP then ran HSE06 on two of the defect's structures and on the perfect cell, with the atoms held. Those are the states that were stable in r²SCAN or might become so, and the hybrid hasn't tested any other charge. The valence-band top is the perfect cell's highest level, moved by r²SCAN's step from its k-point to the true top, and the gap of 5.2 eV is HSE06's by our DFT code. These values leave out spin–orbit coupling, which narrows the ground state's gap by 0.02 eV.", "As the Fermi level rises through the gap, the defect's charge goes from +1 to 0. (+1/0) lies 4.94 eV above the valence-band top and 0.31 eV below the conduction-band bottom. No negative state was found to be stable in the gap (but no starting structure put a second electron into the first one's distortion).", "Counting from the valence-band top, the study from r²SCAN's energies, in the same gap, has (+1/0) at 4.69 eV. That study's energy at a charge of 0 isn't plain r²SCAN's, whose self-interaction tends to spread a carrier. The trapped electron's energy is taken from its orbital, as calculated in the same structure without that carrier.", "At a charge of +1, it has 1 Ta at 2.14 Å and 2 Sc at 2.16 to 2.27 Å, where O had 1 Ta at 1.94 Å and 2 Sc at 2.07 to 2.14 Å. At a charge of 0, with one unpaired electron and 75% of the atoms' spin on one Ta, it has 2 Sc at 2.14 to 2.27 Å and 1 Ta at 2.15 Å, where O had 1 Ta at 1.94 Å and 2 Sc at 2.07 to 2.14 Å.", "With self-interaction taken out, the study in r²SCAN traps an electron 0.55 eV from the conduction-band bottom, at a charge of 0. Methods can differ by half an eV or more on such a carrier, even on one structure.", "At a charge of −1 the extra electrons spread widely from each of the search's usual starting structures that settled in PBEsol, whose conduction band lies too low. So four distorted starting structures were relaxed again at a k-point where that band lies 0.11 eV higher. None gave a settled structure with those electrons localised in the gap. A DX centre isn't ruled out.", "The remaining notes are on the crystal's structure and ground state.", "The crystal lies 17 meV per atom above another structure of this formula, one from the Materials Project in space group P2/c."], "on_the_method": {"known_error": "Twenty donors' levels were 0.13 eV from measured ones on average, but the eight deeper than 0.1 eV were 0.3 off and the worst 1.2."}}, "run_times": {"this_property": ["Our DFT code, r²SCAN single point (12 atoms, 72 k-points): 10 s on 4 vCPUs (AMD EPYC).", "Our DFT code, HSE06 single point with band energies (12 atoms, 36 k-points, bands at 1 k-point): 24 s on 16 vCPUs (AMD EPYC).", "Our DFT code, r²SCAN single point with band energies (12 atoms, 128 k-points, bands at 4 k-points): 13 s on 4 vCPUs (AMD EPYC).", "Our DFT code, r²SCAN DFPT Γ-point phonons, permittivity and Born charges with their ground state (12 atoms, 72 k-points, further k-points of its own for the field's response): 25 s on 16 vCPUs (AMD EPYC).", "pydefect, finite-size charge corrections, 18 runs: 2 to 4 s each on 4 vCPUs, summing to 41 s.", "Its runs, timed or not, include those on the perfect crystal, and the semilocal search for the defect's structures."]}}